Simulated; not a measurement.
{"formula": "C10H8MnN6O4S2", "space_group": "P-1", "property": "phonon spectrum", "method": {"name": "harmonic phonons by finite displacements in r²SCAN+rVV10", "program": "The DFT code for the forces and phonopy 4.13 for the interpolation, with our own scripts for the force constants and sums", "known_error": "In our tests of r²SCAN on magnetic insulators, mostly with a U, the highest optical frequency at Γ, without any longitudinal shift, was typically 1% from the measured one and at worst 35% (17 crystals), and the entropy, which lacks the spins' part, up to 22% too low (4)."}, "notes": ["The force constants are from frozen waves at 8 distinct wavevectors, on a superlattice that is at least 13 Å across.", "The LO–TO splitting is from Born charges and ε∞ found by perturbation theory with PBEsol+U, on the crystal as relaxed in PBEsol+U, with a U of 3.9 eV on Mn, so the longitudinal modes and the highest frequency are less sure than the rest.", "The optical frequencies at Γ are without the shift of the longitudinal modes.", "The sums over the modes are given whether or not the crystal survives to each temperature, and leave out anharmonicity, thermal expansion and the spins' part.", "An instability between the calculated wavevectors could be missed, as could a weak one to a uniform strain.", "The Debye temperature is that of a Debye spectrum with the same mean frequency, and can lie far from the usual one, which rests on the sound waves.", "Wavevectors q are in the reciprocal axes of the conventional cell.", "The remaining notes are on the crystal's structure and ground state.", "Without a U, the gap in r²SCAN+rVV10 of a compound with moments on an open d shell can be several times too narrow.", "r²SCAN+rVV10 can choose the wrong magnetic order, or give one to a crystal that really has none."], "caution": "Some of these results are doubtful; see the notes after them.", "structure": {"cell": {"a": 6.846, "b": 7.014, "c": 8.114, "alpha": 83.77, "beta": 67.2, "gamma": 75.21}, "sites": [["Mn", "1a", 0, 0, 0], ["C", "2i", 0.1562, 0.304, 0.6821], ["C", "2i", 0.1834, 0.9079, 0.5298], ["C", "2i", 0.1976, 0.0042, 0.3715], ["C", "2i", 0.3528, 0.5405, 0.9197], ["C", "2i", 0.4293, 0.3509, 0.9654], ["O", "2i", 0.0283, 0.177, 0.1865], ["O", "2i", 0.351, 0.8714, 0.9125], ["N", "2i", 0.0144, 0.0947, 0.3412], ["N", "2i", 0.0674, 0.2241, 0.8166], ["N", "2i", 0.4238, 0.6899, 0.9544], ["H", "2i", 0.2355, 0.5807, 0.8557], ["H", "2i", 0.3249, 0.8336, 0.5605], ["H", "2i", 0.3507, 0.0159, 0.266], ["H", "2i", 0.3739, 0.2279, 0.9445], ["S", "2i", 0.2802, 0.4119, 0.5006]], "relaxed_in": "r²SCAN+rVV10", "starting_structure": "a measured one from the Crystallography Open Database"}, "values": {"has_imaginary_modes": false, "highest_frequency_cm-1": 3235, "optical_frequencies_at_gamma_cm-1": [53, 64, 82, 82, 92, 103, 111, 117, 118, 128, 130, 143, 151, 159, 159, 175, 185, 186, 193, 193, 233, 258, 301, 316, 392, 404, 421, 436, 441, 446, 479, 481, 488, 489, 507, 508, 522, 532, 534, 545, 691, 698, 703, 710, 816, 822, 827, 847, 852, 864, 867, 871, 890, 893, 943, 954, 962, 966, 1069, 1070, 1109, 1123, 1194, 1207, 1255, 1274, 1279, 1285, 1300, 1305, 1335, 1346, 1475, 1488, 1510, 1514, 1520, 1521, 1668, 1673, 2065, 2082, 3180, 3180, 3191, 3193, 3202, 3203, 3232, 3232], "highest_longitudinal_frequency_at_gamma_cm-1": 3233, "frequencies_at_zone_boundary_cm-1": {"q = (0, 0, 1/2)": [30, 39, 44, 55, 66, 76, 89, 97, 103, 109, 111, 122, 124, 126, 144, 146, 147, 165, 166, 179, 192, 195, 212, 252, 262, 275, 320, 393, 408, 424, 437, 441, 446, 480, 481, 488, 489, 507, 512, 522, 532, 537, 540, 694, 696, 701, 710, 815, 827, 834, 838, 856, 866, 866, 873, 890, 894, 944, 952, 962, 967, 1069, 1072, 1110, 1122, 1196, 1205, 1263, 1275, 1278, 1285, 1301, 1308, 1338, 1344, 1477, 1494, 1510, 1513, 1520, 1521, 1666, 1671, 2078, 2085, 3180, 3180, 3192, 3192, 3203, 3203, 3232, 3232], "q = (1/2, 0, 1/2)": [31, 37, 55, 64, 72, 74, 78, 95, 103, 110, 112, 117, 126, 133, 136, 142, 153, 153, 169, 176, 193, 210, 228, 243, 253, 280, 311, 396, 410, 419, 436, 437, 450, 479, 482, 488, 489, 510, 513, 522, 534, 536, 545, 695, 698, 700, 710, 815, 824, 827, 841, 855, 864, 872, 873, 891, 895, 947, 950, 960, 967, 1069, 1071, 1109, 1124, 1196, 1207, 1263, 1273, 1283, 1285, 1302, 1305, 1338, 1345, 1476, 1495, 1510, 1514, 1520, 1521, 1661, 1668, 2068, 2076, 3180, 3182, 3191, 3194, 3201, 3205, 3232, 3232], "q = (0, 1/2, 0)": [33, 46, 49, 63, 66, 75, 83, 91, 98, 105, 113, 122, 132, 133, 139, 144, 146, 160, 167, 183, 184, 197, 218, 220, 252, 303, 328, 399, 401, 422, 436, 440, 445, 479, 481, 488, 490, 508, 510, 520, 533, 539, 540, 694, 695, 701, 710, 822, 827, 832, 838, 861, 864, 865, 874, 892, 893, 947, 950, 964, 965, 1070, 1071, 1113, 1122, 1194, 1206, 1266, 1268, 1274, 1285, 1303, 1306, 1337, 1344, 1488, 1488, 1510, 1512, 1520, 1521, 1669, 1671, 2068, 2082, 3180, 3181, 3192, 3193, 3202, 3202, 3231, 3234], "q = (1/2, 1/2, 0)": [33, 53, 58, 67, 71, 74, 80, 87, 91, 97, 114, 119, 124, 126, 136, 153, 157, 158, 181, 184, 187, 190, 193, 233, 254, 302, 320, 393, 406, 420, 436, 443, 448, 478, 482, 488, 490, 506, 509, 521, 534, 536, 545, 693, 696, 702, 712, 820, 823, 824, 844, 855, 865, 866, 874, 891, 894, 946, 952, 964, 966, 1068, 1070, 1113, 1124, 1195, 1205, 1257, 1270, 1274, 1285, 1295, 1307, 1338, 1344, 1482, 1488, 1511, 1512, 1519, 1523, 1664, 1678, 2068, 2089, 3180, 3181, 3191, 3194, 3201, 3204, 3231, 3234], "q = (1/2, 1/2, 1/2)": [39, 48, 52, 72, 73, 79, 82, 96, 99, 99, 111, 113, 123, 126, 138, 138, 149, 162, 170, 185, 187, 193, 211, 253, 255, 279, 313, 396, 409, 422, 439, 441, 445, 478, 483, 488, 489, 507, 512, 523, 532, 541, 541, 694, 695, 700, 710, 821, 822, 828, 837, 859, 867, 867, 873, 892, 895, 947, 950, 961, 967, 1069, 1071, 1113, 1124, 1196, 1205, 1259, 1272, 1274, 1285, 1302, 1306, 1337, 1344, 1482, 1491, 1511, 1512, 1521, 1521, 1661, 1672, 2069, 2077, 3180, 3181, 3192, 3193, 3202, 3204, 3231, 3235], "q = (1/2, 0, 0)": [42, 43, 48, 60, 67, 82, 84, 91, 96, 103, 113, 128, 128, 130, 138, 148, 148, 158, 169, 183, 184, 196, 217, 227, 257, 303, 317, 398, 401, 426, 436, 441, 446, 478, 483, 488, 489, 508, 510, 522, 533, 541, 542, 694, 697, 702, 710, 818, 823, 828, 834, 861, 862, 871, 872, 891, 893, 947, 949, 962, 966, 1069, 1070, 1110, 1123, 1196, 1207, 1267, 1269, 1276, 1285, 1303, 1304, 1337, 1344, 1480, 1488, 1510, 1513, 1520, 1522, 1668, 1669, 2070, 2077, 3180, 3182, 3192, 3195, 3202, 3203, 3232, 3232], "q = (0, 1/2, 1/2)": [46, 54, 56, 59, 66, 88, 92, 94, 99, 104, 108, 115, 122, 131, 139, 145, 148, 152, 171, 171, 195, 211, 221, 240, 254, 283, 309, 397, 412, 420, 436, 438, 448, 479, 481, 488, 489, 508, 514, 522, 534, 534, 543, 692, 696, 699, 711, 816, 831, 831, 845, 850, 866, 871, 871, 892, 895, 946, 951, 960, 967, 1068, 1073, 1111, 1124, 1195, 1205, 1262, 1273, 1276, 1285, 1298, 1312, 1336, 1345, 1478, 1498, 1510, 1512, 1520, 1522, 1661, 1671, 2068, 2084, 3180, 3181, 3191, 3193, 3202, 3203, 3231, 3234]}, "dispersion_cm-1": {"(ζ, 0, 0)": {"ζ = 0": [0, 0, 0, 54, 64, 82, 82, 92, 106, 111, 117, 119, 128, 130, 143, 151, 159, "…", 3194, 3203, 3203, 3232, 3232], "ζ = 1/4*": [19, 28, 45, 61, 69, 75, 81, 92, 94, 109, 116, 122, 127, 136, 139, "…", 3194, 3203, 3203, 3232, 3232], "ζ = 1/2": [42, 43, 48, 60, 67, 82, 84, 91, 96, 103, 113, 128, 128, 130, 138, 148, "…", 3195, 3202, 3203, 3232, 3232]}, "(0, ζ, 0)": {"ζ = 0": [0, 0, 0, 54, 64, 82, 82, 92, 103, 111, 117, 118, 128, 130, 143, 151, 159, "…", 3193, 3202, 3203, 3232, 3232], "ζ = 1/4*": [19, 26, 42, 56, 68, 76, 83, 93, 98, 103, 117, 123, 128, 135, 139, "…", 3193, 3202, 3203, 3231, 3233], "ζ = 1/2": [33, 45, 49, 63, 66, 75, 83, 91, 98, 105, 113, 122, 132, 133, 139, "…", 3193, 3202, 3203, 3231, 3234]}, "(0, 0, ζ)": {"ζ = 0": [0, 0, 0, 54, 64, 82, 82, 92, 104, 111, 117, 119, 128, 130, 143, 151, 159, "…", 3192, 3193, 3203, 3203, 3232, 3232], "ζ = 1/4*": [16, 20, 41, 53, 69, 73, 86, 94, 105, 107, 115, 118, 124, 131, 140, "…", 3193, 3203, 3203, 3232, 3232], "ζ = 1/2": [30, 39, 44, 55, 66, 76, 89, 97, 103, 109, 111, 122, 124, 126, 144, "…", 3192, 3203, 3203, 3232, 3232]}}, "density_of_states": {"bin_width_cm-1": 200, "percent_of_modes": [23, 7, 16, 4, 15, 5, 10, 6, 2, 0, 2, 0, 0, 0, 0, 4, 4]}, "mean_frequency_cm-1": 924, "mean_frequency_by_element_cm-1": {"Mn": 193, "C": 839, "O": 457, "N": 749, "H": 1665, "S": 218}, "debye_temperature_of_the_mean_frequency_K": 1773, "widest_gap_cm-1": 1081, "branch_groups": [{"branches": 27, "range_cm-1": [0, 335], "kinetic_energy_percent": {"C": 27, "N": 22, "O": 19, "S": 19, "Mn": 11}}, {"branches": 2, "range_cm-1": [392, 412], "kinetic_energy_percent": {"O": 38, "C": 35, "N": 20}}, {"branches": 1, "range_cm-1": [419, 426], "kinetic_energy_percent": {"O": 63, "C": 28}}, {"branches": 3, "range_cm-1": [435, 450], "kinetic_energy_percent": {"C": 54, "O": 28, "H": 16}}, {"branches": 4, "range_cm-1": [478, 491], "kinetic_energy_percent": {"C": 72, "N": 23}}, {"branches": 3, "range_cm-1": [506, 523], "kinetic_energy_percent": {"O": 48, "N": 28, "C": 19}}, {"branches": 3, "range_cm-1": [532, 545], "kinetic_energy_percent": {"N": 44, "H": 22, "O": 20, "C": 14}}, {"branches": 3, "range_cm-1": [691, 703], "kinetic_energy_percent": {"C": 65, "N": 21}}, {"branches": 1, "range_cm-1": [710, 712], "kinetic_energy_percent": {"N": 54, "C": 32, "H": 12}}, {"branches": 8, "range_cm-1": [815, 874], "kinetic_energy_percent": {"H": 40, "C": 23, "N": 15, "O": 13}}, {"branches": 2, "range_cm-1": [890, 896], "kinetic_energy_percent": {"C": 75, "O": 16}}, {"branches": 4, "range_cm-1": [943, 968], "kinetic_energy_percent": {"H": 78, "C": 22}}, {"branches": 2, "range_cm-1": [1068, 1073], "kinetic_energy_percent": {"C": 63, "H": 35}}, {"branches": 1, "range_cm-1": [1109, 1113], "kinetic_energy_percent": {"H": 65, "C": 19, "N": 15}}, {"branches": 1, "range_cm-1": [1122, 1124], "kinetic_energy_percent": {"H": 65, "C": 18, "N": 17}}, {"branches": 1, "range_cm-1": [1194, 1196], "kinetic_energy_percent": {"H": 85, "C": 12}}, {"branches": 1, "range_cm-1": [1205, 1207], "kinetic_energy_percent": {"H": 85, "C": 12}}, {"branches": 6, "range_cm-1": [1255, 1312], "kinetic_energy_percent": {"N": 50, "C": 22, "O": 16, "H": 12}}, {"branches": 1, "range_cm-1": [1335, 1338], "kinetic_energy_percent": {"H": 78, "N": 13}}, {"branches": 1, "range_cm-1": [1344, 1346], "kinetic_energy_percent": {"H": 78, "N": 15}}, {"branches": 2, "range_cm-1": [1475, 1498], "kinetic_energy_percent": {"H": 43, "C": 34, "N": 22}}, {"branches": 4, "range_cm-1": [1510, 1523], "kinetic_energy_percent": {"C": 57, "N": 29, "H": 14}}, {"branches": 2, "range_cm-1": [1661, 1678], "kinetic_energy_percent": {"C": 78, "H": 12}}, {"branches": 2, "range_cm-1": [2064, 2099], "kinetic_energy_percent": {"C": 61, "N": 38}}, {"branches": 2, "range_cm-1": [3180, 3182], "kinetic_energy_percent": {"H": 91}}, {"branches": 2, "range_cm-1": [3191, 3195], "kinetic_energy_percent": {"H": 91}}, {"branches": 2, "range_cm-1": [3201, 3205], "kinetic_energy_percent": {"H": 91}}, {"branches": 2, "range_cm-1": [3231, 3235], "kinetic_energy_percent": {"H": 91}}], "zero_point_energy_meV_per_atom": 171.9, "vibrational_free_energy_meV_per_atom": {"50 K": 172, "100 K": 170, "200 K": 163, "298 K": 151, "600 K": 93, "1000 K": -26}, "vibrational_entropy_J_per_K_mol_atoms": {"50 K": 1.7, "100 K": 4.5, "200 K": 9.3, "298 K": 13.3, "600 K": 23.4, "1000 K": 33.2}, "isochoric_heat_capacity_J_per_K_mol_atoms": {"50 K": 2.8, "100 K": 5.3, "200 K": 8.8, "298 K": 11.6, "600 K": 17.3, "1000 K": 20.7}, "isochoric_specific_heat_at_298_K_J_per_g_K": 0.909, "mean_on_site_force_constant_N_per_m": {"Mn": 158, "C": 810, "O": 309, "N": 732, "H": 231, "S": 231}, "rms_displacement_along_one_axis_at_298_K_Å": null, "rms_displacement_along_one_axis_at_0_K_Å": null, "rms_displacement_by_axis_at_298_K_Å": null}, "ground_state": {"method": "r²SCAN+rVV10", "program": "dft", "energy_above_hull_meV_per_atom": 455, "magnetic_order": "antiferromagnetic"}, "notes_on_the_results": {"notes": ["No mode is imaginary at the wavevectors that were calculated. Between them the interpolation dips to 7i cm⁻¹ in a few modes, which is probably its own error.", "The zone's boundary is listed only where a wave doubles the cell. The softest mode there has 25% of its kinetic energy on C, 25% on N, 22% on O and 22% on Mn.", "The displacements are unsettled and may be far off, and the sums at 50 to 200 K are less sure than the rest, since they rest on the longest waves, which the interpolation makes too soft.", "The forces are those of its calculated antiferromagnetic order at 0 K.", "The dispersion's lines are in the reciprocal axes of the conventional cell, and run from Γ up to the wave that doubles the primitive cell. A point with * is interpolated, which is least sure for the lowest branches, and can make a real mode imaginary. At ζ = 0 the longitudinal modes have their shift for that direction. Here the interpolation may well make the lowest modes too soft. Only the lowest and the highest modes are listed, and … stands for the rest.", "The remaining notes are on the crystal's structure and ground state.", "Its volume ends 5% smaller than in the measured structure from which it began. The calculation leaves out thermal and zero-point expansion."]}, "run_times": {"this_property": ["r²SCAN+rVV10 single point, 433 runs (spin-polarised): from 42 s (62 atoms, 48 k-points) to 2.9 min (124 atoms, 24 k-points) on 16 vCPUs, summing to 13 h.", "PBEsol+U single point (62 atoms, 16 k-points, spin-polarised): 17 s on 16 vCPUs (AMD EPYC).", "PBEsol+U relaxation, 3 runs (62 atoms, spin-polarised): from 22 s (18 k-points, 2 steps) to 73 s (16 k-points, 16 steps) on 16 vCPUs (AMD EPYC), summing to 2.2 min.", "PBEsol+U single point with band energies, 3 runs (62 atoms, 60 k-points, spin-polarised): from 50 s (bands at 15 k-points) to 95 s (bands at 64 k-points) on 16 vCPUs (AMD EPYC), summing to 3.9 min.", "PBEsol+U DFPT permittivity and Born charges with their ground state (62 atoms, 36 k-points, further k-points of its own for the field's response, spin-polarised): 3.0 min on 16 vCPUs (AMD EPYC).", "phonopy, phonon spectrum and thermal properties from given force constants (31 atoms): 66 s on 4 vCPUs (Intel Xeon).", "phonopy, phonon density of states from given force constants (31 atoms): 21 s on 4 vCPUs (Intel Xeon).", "phonopy, phonon dispersion from given force constants (31 atoms): 2 s on 4 vCPUs (Intel Xeon).", "Together these used 204 vCPU-hours."]}}